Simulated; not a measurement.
{"formula": "Ta3GaB2", "space_group": "P6_3/mmc", "property": "orbital make-up of the electronic states", "method": {"name": "r²SCAN, with Löwdin's projections of the states", "program": "our DFT code", "known_error": "In our tests on 61 crystals, our DFT code and VASP agreed within 0.05 eV on a centre and 1 point on a share nine times in ten, but another choice of orbitals often changes a share by 10 to 60% of itself, and typically moves a centre by 0.1 eV, or by 0.3 for an early metal's d and 0.7 for a metal's p."}, "notes": ["Our DFT code projects the states on free atoms' orbitals, made orthogonal by Löwdin's method, and our own script averages over energy, so counts and shares are approximate.", "A shell's centre is the mean energy of the middle 80% of its filled states, over all its element's atoms, and its marks are the means around their 10% and 90% points. Its count includes its share of the bonds, so a formally empty shell has one too.", "Energies are from the Fermi level, and states are counted down to −17 eV. A shell may have gaps between its marks, so its centre is a mean and needn't be a level. Weight in a distant band can pull a mark far out, and the centre too.", "Densities of states are of both spins, and are converged to about 5%, except beside narrow peaks and in dips. Those at the Fermi level are averaged over about 0.1 eV, so beside a steep edge they take in its tail.", "The rest of the states lies in shells that aren't named, such as most elements' outer s, or in no orbital, as between the atoms. Most metals' empty p shells aren't projected on, so their neighbours' counts and shares take in part of that weight.", "These states are calculated without spin–orbit coupling, which would split Ta 5d."], "structure": {"cell": {"a": 3.238, "c": 18.461}, "sites": [["Ta", "2a", 0, 0, 0], ["Ta", "4f", "1/3", "2/3", 0.1372], ["Ga", "2b", 0, 0, 0.25], ["B", "4f", "1/3", "2/3", 0.573]], "relaxed_in": "r²SCAN", "starting_structure": "a calculated one from the Open Quantum Materials Database"}, "values": {"filled_shells": {"Ta 5d": {"electrons_per_atom": 3.9, "centre_eV": -3.01, "lower_mark_eV": -6.9, "upper_mark_eV": -0.9}, "Ga 4s": {"electrons_per_atom": 1.2, "centre_eV": -6.29, "lower_mark_eV": -8.8, "upper_mark_eV": -3.1}, "Ga 4p": {"electrons_per_atom": 2.2, "centre_eV": -2.79, "lower_mark_eV": -7.3, "upper_mark_eV": -1.0}, "B 2p": {"electrons_per_atom": 2.5, "centre_eV": -3.2, "lower_mark_eV": -5.8, "upper_mark_eV": -1.5}}, "states_at_the_fermi_level_per_eV_per_atom": 0.26, "mean_states_per_eV_per_atom_in_ranges_from_the_fermi_level": {"−1.5 to 0 eV": 0.38, "−0.3 to 0 eV": 0.22, "0 to 0.3 eV": 0.27, "0 to 1.5 eV": 0.3}, "shares_at_the_fermi_level_percent": {"Ta 5d": 83, "B 2p": 7, "Ga 4p": 6, "Ga 4s": 1, "the rest": 4}, "states_at_the_fermi_level_per_eV_per_atom_of_its_element": {"Ta 5d": 0.43, "Ga 4s": 0.013, "Ga 4p": 0.087, "B 2p": 0.054}}, "ground_state": {"method": "r²SCAN", "program": "our DFT code", "energy_above_hull_meV_per_atom": 104, "magnetic_order": "none"}, "notes_on_the_results": {"notes": ["Within 1.5 eV of the Fermi level the density of states, per eV and atom and averaged over about 0.1 eV, is highest (0.69) at the lower end of that range. Within 1.5 eV of the Fermi level it is lowest (0.19) at +0.85 eV."]}, "run_times": {"this_property": ["Our DFT code, r²SCAN single point with density of states (12 atoms, 507 k-points, 2,116-point k-mesh for the density of states): 19 s on 16 vCPUs (Intel Xeon)."]}}